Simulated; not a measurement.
{"formula": "KSb", "space_group": "P2_1/c", "property": "point defect", "of": {"defect": "As on Sb's site", "site": ["Sb", "4e", 0.3207, 0.5995, 0.2869]}, "method": {"name": "r²SCAN+rVV10 supercell at one k-point, searched from several starting structures in PBEsol, corrected for its size, and set against HSE06's band edges", "program": "VASP 6.6.1, with our DFT code for the band edges and the permittivity, and pydefect 0.10.1 for the correction"}, "notes": ["Charges from +2 to −2 were calculated, in a supercell of 48 atoms whose images lie 10.0 Å apart. There, at one mean-value k-point, away from Γ, VASP relaxed 19 defect structures with PBEsol, and then, with r²SCAN+rVV10, the best at each charge that the defect held. A relaxation stops, often at its first step in the second functional, once it is predicted to gain under 4 meV more in the first or 8 meV in the second, and that gain is counted. One that runs out of steps may have up to 50 meV left. The size correction (after Kumagai and Oba) uses a static permittivity of 8.4 to 12.5 by axis. Of two sites it is on the one that is lowest at a charge of 0, by 0.08 eV in PBEsol. Its other charges were started only there, and on another site its levels may differ.", "An electron that might trap itself beside it wasn't sought. Only the nearest neighbours are listed, so longer bonds may be left out.", "The remaining notes are on the crystal's structure and ground state.", "Without spin–orbit coupling, a narrow gap in r²SCAN+rVV10 of a compound of Sb, Te, Hg or Tl can be too wide as well as too narrow."], "caution": "The crystal's structure or ground state is in some doubt; see the notes after the results.", "structure": {"cell": {"a": 7.149, "b": 6.932, "c": 13.352, "beta": 115.02}, "sites": [["K", "4e", 0.2205, 0.0992, 0.3313], ["K", "4e", 0.2403, 0.6675, 0.5325], ["Sb", "4e", 0.3175, 0.1677, 0.6217], ["Sb", "4e", 0.3207, 0.5995, 0.2869]], "relaxed_in": "r²SCAN+rVV10", "starting_structure": "a measured one from the Crystallography Open Database"}, "values": {"host_band_gap_eV": 1.23, "stable_charges": [0], "transition_levels": [], "formation_energy_with_fermi_level_at_valence_band_top_eV": {"+2": 0.9, "0": 0.02, "-2": 3.19}, "formation_energy_with_fermi_level_in_mid_gap_eV": 0.02, "growth_for_these_energies": {"favours_the_defect": "most", "chemical_potentials_from_elements_at_0_K_eV": {"As": -0.29, "Sb": -0.24}, "in_equilibrium_with": ["solid KAs from the Materials Project"]}}, "ground_state": {"method": "r²SCAN+rVV10", "program": "our DFT code", "energy_above_hull_meV_per_atom": 0, "magnetic_order": "none"}, "notes_on_the_results": {"notes": ["Aligned by the mean electrostatic potential, HSE06's valence-band top lies 0.18 eV below r²SCAN+rVV10's, and its conduction-band bottom 0.12 eV above r²SCAN+rVV10's, whose gap is 0.93 eV with the supercell's settings. These values leave out spin–orbit coupling, which narrows the ground state's gap by 0.03 eV. Unless it is said below, a deep level stays put while those edges move, so its depth changes by that edge's shift.", "The defect is neutral at every Fermi level, with no level in the gap. No positive state was found to be stable in the gap (though the crossing (+2/0) lies only 0.44 eV inside the valence band). No negative state was found to be stable in the gap (though the crossing (0/−2) lies only 0.35 eV inside the conduction band).", "At a charge of 0, it has 2 Sb at 2.68 to 2.71 Å, where Sb had 2 Sb at 2.86 Å.", "At a charge of −2 it or the atoms near it can rearrange, but the best such structure that was found misses being stable by 0.70 eV where it comes nearest: it has 1 Sb at 2.64 Å, where Sb had 2 Sb at 2.86 Å (of which 1 Sb is now 4.20 Å away), and lies 0.5 Å off the site, and one Sb atom has moved 1.0 Å away from the defect's site.", "The remaining notes are on the crystal's structure and ground state.", "Learned potentials relaxed some other structures of this formula and put them higher, and DFT didn't calculate them, so one may still be lower."], "on_the_method": {"known_error": "This sort of defect wasn't checked systematically, but donors' levels deeper than 0.1 eV were 0.4 eV from measured ones on average, and anion vacancies' 0.6 eV; formation energies were 0.5 eV off for Schottky and Frenkel pairs, nearly all in halides, and a like calculation of neutral oxygen vacancies was 0.8 eV off."}}, "run_times": {"this_property": ["Our DFT code, r²SCAN single point (16 atoms, 18 k-points): 23 s on 4 vCPUs (Intel Xeon).", "Our DFT code, r²SCAN single point (16 atoms, 72 k-points): 11 s on 16 vCPUs (AMD EPYC).", "Our DFT code, r²SCAN single point with band energies, 3 runs (16 atoms, 48 k-points): from 7 s (bands at 33 k-points) to 18 s (bands at 91 k-points) on 16 vCPUs (AMD EPYC), summing to 34 s.", "Our DFT code, HSE06 single point with band energies (16 atoms, 24 k-points, bands at 4 k-points): 3.6 min on 32 vCPUs (AMD EPYC).", "Our DFT code, r²SCAN single point with band energies (16 atoms, 36 k-points, bands at 4 k-points): 18 s on 4 vCPUs (AMD EPYC).", "Our DFT code, r²SCAN DFPT Γ-point phonons, permittivity and Born charges with their ground state (16 atoms, 48 k-points, further k-points of its own for the field's response): 3.0 min on 16 vCPUs (AMD EPYC).", "pydefect, finite-size charge corrections, 16 runs: 2 to 3 s each on 4 vCPUs (AMD EPYC), summing to 37 s.", "Its runs, timed or not, include those on the perfect crystal, and any on an element, but not those behind its hull of competing phases."]}}